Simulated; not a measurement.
{"material": "amorphous Nb₀.₈Tb₀.₂O₂.₃ on GaN", "family": "amorphous insulators on GaN and silicon carbide", "design": {"channel": "GaN", "host": "Nb", "guest": "Tb", "share": 0.2, "nitrogen": 0}, "what": "one periodic stack of amorphous Nb₀.₈Tb₀.₂O₂.₃ and GaN(0001), with two interfaces", "formula": "Ga120Nb24Tb6H18N120O78", "method": "Quenched from the melt with the learned potential PET-MAD, and partly relaxed in r²SCAN (our DFT code) with the channel's inner planes held. The barriers use this stack's line-up, HSE06 edges for the channel, and dielectric-dependent PBE0 edges for the vibrating glass. The channel is two mirrored halves, whose backs are capped with hydrogen and face each other across a gap.", "check_against_measurements": {"summary": "Barriers for holes were compared with 18 photoemission values from three groups, mostly of simple oxides on GaN. A change of insulator within one group's values was 0.63 eV off, against 1.03 eV for predicting no change, but among the metal oxides alone it was hardly better than predicting no change. Barriers for electrons failed the same check (1.6 eV off, no better than no change), and oxynitrides, the interface's own dipole and the other properties are unchecked.", "properties": {"barrier for holes": {"bar": "missed, with an error in a change of 0.63 eV, where 0.5 was allowed and predicting no change gives 1.03", "least_change_taken_as_resolved": "0.65 eV"}}, "failed": {"barrier for electrons": "an error in a change of 1.63 eV, against a bar of 0.50 and 1.60 for predicting no change"}}, "known_limit": "Against 12 measured cases on GaN and SiC, ten of this method's conduction edges were within about 0.8 eV, as often high as low. MgO's was about 3 eV too low, and that of an oxide of Al and Ti 1.5 eV too high. So a change in the barrier for electrons between insulators was no better than predicting none. Where our DFT code holds a lanthanide's 4f shell in the core, it uses pslibrary's PAW files with an added f projector. That projector was set by agreement with VASP, so a repeat in VASP isn't wholly independent.", "caveats": ["The learned potential treated Tb as Y. DFT has Tb with its 4f shell in the core, so the edges leave out any 4f levels.", "By our own rule, a cell is partly crystallised if its cations' strongest Bragg peak is over half a perfect crystal's. Glassy ones have 0.15 to 0.4 of it, and some lie between.", "The hybrid's gaps of these glasses can miss those of real films by about 2 eV either way. Silica's is 9.9 eV against a measured 8.9 (Afanas'ev and Stesmans, 2000), and MgO's barriers on GaN are 2.3 eV for holes and 0.1 for electrons, against a measured 1.2 and 2.8 (Supardan and colleagues, 2019)."], "quench_ps": 13.8, "partly_crystallised": false, "strongest_bragg_peak_of_the_cations": 0.368, "barriers_ev": {"electrons": 0.919, "holes": 1.098}, "r2scan_gap_at_one_k_point_ev": 2.427, "largest_force_left_ev_angstrom": 0.118, "structure_from_learned_potential": {"lattice_angstrom": [[9.567, 5.524, 0.0], [-9.567, 5.524, 0.0], [0.0, 0.0, 47.308]], "sites_fractional": [["Ga", 0.9988, 0.5034, 0.593], ["Ga", 0.168, 0.8375, 0.5912], ["Ga", 0.9955, 0.9981, 0.5943], ["Ga", 0.1652, 0.3366, 0.5903], ["Ga", 0.3374, 0.671, 0.594], ["Ga", 0.332, 0.1706, 0.5951], ["Ga", 0.5002, 0.4997, 0.5904], ["Ga", 0.6689, 0.8358, 0.5921], ["Ga", 0.5042, 0.0048, 0.5944], ["Ga", 0.6689, 0.3359, 0.593], ["Ga", 0.8319, 0.669, 0.5928], ["Ga", 0.8331, 0.1681, 0.5927], ["N", 0.1704, 0.669, 0.58], ["N", 0.337, 0.0062, 0.5811], ["N", 0.1634, 0.1655, 0.5803], ["N", 0.3341, 0.5037, 0.5787], ["N", 0.5019, 0.8382, 0.58], ["N", 0.4998, 0.332, 0.5799], ["N", 0.6664, 0.6673, 0.5786], ["N", 0.8334, 0.0025, 0.5793], ["N", 0.6671, 0.1693, 0.579], ["N", 0.8319, 0.5023, 0.5792], ["N", 0.9997, 0.8356, 0.5789], ["N", 0.998, 0.3369, 0.5795], ["Ga", 0.1675, 0.6666, 0.5384], ["Ga", 0.3348, 0.0016, 0.5389], ["Ga", 0.166, 0.1653, 0.5386], ["Ga", 0.3336, 0.5013, 0.5377], ["Ga", 0.5002, 0.8343, 0.5386], ["Ga", 0.5, 0.3324, 0.5383], ["Ga", 0.6673, 0.667, 0.5377], ["Ga", 0.8337, 0.0004, 0.5382], ["Ga", 0.6665, 0.1668, 0.5383], ["Ga", 0.8329, 0.5003, 0.5382], ["Ga", 0.9995, 0.8338, 0.5381], ["Ga", 0.999, 0.3338, 0.5381], ["N", 0.0, 0.5, 0.5247], ["N", 0.1667, 0.8333, 0.5247], ["N", 0.0, 0.0, 0.5247], ["N", 0.1667, 0.3333, 0.5247], ["N", 0.3333, 0.6667, 0.5247], ["N", 0.3333, 0.1667, 0.5247], ["N", 0.5, 0.5, 0.5247], ["N", 0.6667, 0.8333, 0.5247], ["N", 0.5, 0.0, 0.5247], ["N", 0.6667, 0.3333, 0.5247], ["N", 0.8333, 0.6667, 0.5247], ["N", 0.8333, 0.1667, 0.5247], ["Ga", 0.0, 0.5, 0.4833], ["Ga", 0.1667, 0.8333, 0.4833], ["Ga", 0.0, 0.0, 0.4833], ["Ga", 0.1667, 0.3333, 0.4833], ["Ga", 0.3333, 0.6667, 0.4833], ["Ga", 0.3333, 0.1667, 0.4833], ["Ga", 0.5, 0.5, 0.4833], ["Ga", 0.6667, 0.8333, 0.4833], ["Ga", 0.5, 0.0, 0.4833], ["Ga", 0.6667, 0.3333, 0.4833], ["Ga", 0.8333, 0.6667, 0.4833], ["Ga", 0.8333, 0.1667, 0.4833], ["N", 0.1667, 0.6667, 0.4698], ["N", 0.3333, 1.0, 0.4698], ["N", 0.1667, 0.1667, 0.4698], ["N", 0.3333, 0.5, 0.4698], ["N", 0.5, 0.8333, 0.4698], ["N", 0.5, 0.3333, 0.4698], ["N", 0.6667, 0.6667, 0.4698], ["N", 0.8333, 1.0, 0.4698], ["N", 0.6667, 0.1667, 0.4698], ["N", 0.8333, 0.5, 0.4698], ["N", 0.0, 0.8333, 0.4698], ["N", 1.0, 0.3333, 0.4698], ["Ga", 0.1667, 0.6667, 0.4284], ["Ga", 0.3333, 1.0, 0.4284], ["Ga", 0.1667, 0.1667, 0.4284], ["Ga", 0.3333, 0.5, 0.4284], ["Ga", 0.5, 0.8333, 0.4284], ["Ga", 0.5, 0.3333, 0.4284], ["Ga", 0.6667, 0.6667, 0.4284], ["Ga", 0.8333, 1.0, 0.4284], ["Ga", 0.6667, 0.1667, 0.4284], ["Ga", 0.8333, 0.5, 0.4284], ["Ga", 0.0, 0.8333, 0.4284], ["Ga", 1.0, 0.3333, 0.4284], ["N", 0.0, 0.5, 0.4149], ["N", 0.1667, 0.8333, 0.4149], ["N", 0.0, 0.0, 0.4149], ["N", 0.1667, 0.3333, 0.4149], ["N", 0.3333, 0.6667, 0.4149], ["N", 0.3333, 0.1667, 0.4149], ["N", 0.5, 0.5, 0.4149], ["N", 0.6667, 0.8333, 0.4149], ["N", 0.5, 0.0, 0.4149], ["N", 0.6667, 0.3333, 0.4149], ["N", 0.8333, 0.6667, 0.4149], ["N", 0.8333, 0.1667, 0.4149], ["Ga", 0.0, 0.5, 0.3735], ["Ga", 0.1667, 0.8333, 0.3735], ["Ga", 0.0, 0.0, 0.3735], ["Ga", 0.1667, 0.3333, 0.3735], ["Ga", 0.3333, 0.6667, 0.3735], ["Ga", 0.3333, 0.1667, 0.3735], ["Ga", 0.5, 0.5, 0.3735], ["Ga", 0.6667, 0.8333, 0.3735], ["Ga", 0.5, 0.0, 0.3735], ["Ga", 0.6667, 0.3333, 0.3735], ["Ga", 0.8333, 0.6667, 0.3735], ["Ga", 0.8333, 0.1667, 0.3735], ["N", 0.1667, 0.6667, 0.36], ["N", 0.3333, 1.0, 0.36], ["N", 0.1667, 0.1667, 0.36], ["N", 0.3333, 0.5, 0.36], ["N", 0.5, 0.8333, 0.36], ["N", 0.5, 0.3333, 0.36], ["N", 0.6667, 0.6667, 0.36], ["N", 0.8333, 1.0, 0.36], ["N", 0.6667, 0.1667, 0.36], ["N", 0.8333, 0.5, 0.36], ["N", 0.0, 0.8333, 0.36], ["N", 1.0, 0.3333, 0.36], ["H", 0.3333, 1.0, 0.3384], ["H", 0.1667, 0.1667, 0.3384], ["H", 0.3333, 0.5, 0.3384], ["H", 0.5, 0.8333, 0.3384], ["H", 0.6667, 0.6667, 0.3384], ["H", 0.6667, 0.1667, 0.3384], ["H", 0.8333, 0.5, 0.3384], ["H", 0.0, 0.8333, 0.3384], ["H", 1.0, 0.3333, 0.3384], ["Ga", 0.0034, 0.5092, 0.9987], ["Ga", 0.17, 0.8365, 0.9992], ["Ga", 0.9995, 0.0018, 0.9996], ["Ga", 0.1662, 0.3331, 0.0009], ["Ga", 0.3348, 0.6693, 0.0006], ["Ga", 0.3294, 0.166, 0.0011], ["Ga", 0.5003, 0.5053, 0.0003], ["Ga", 0.6705, 0.8352, 0.0008], ["Ga", 0.501, 0.0045, 0.0006], ["Ga", 0.6697, 0.3345, 0.001], ["Ga", 0.8318, 0.6661, 0.9998], ["Ga", 0.8315, 0.165, 0.0007], ["N", 0.1694, 0.671, 0.014], ["N", 0.3336, 0.0016, 0.0143], ["N", 0.1645, 0.1666, 0.0148], ["N", 0.3319, 0.5012, 0.0136], ["N", 0.5026, 0.8366, 0.0128], ["N", 0.5001, 0.3354, 0.0122], ["N", 0.6679, 0.668, 0.0146], ["N", 0.8354, 0.0019, 0.0145], ["N", 0.6672, 0.1677, 0.0148], ["N", 0.8356, 0.5023, 0.0135], ["N", 0.0008, 0.8338, 0.012], ["N", 0.9989, 0.3378, 0.0119], ["Ga", 0.1669, 0.6674, 0.0548], ["Ga", 0.3332, 0.9997, 0.055], ["Ga", 0.166, 0.1662, 0.0553], ["Ga", 0.3333, 0.5002, 0.0549], ["Ga", 0.5006, 0.834, 0.0546], ["Ga", 0.5001, 0.3337, 0.0545], ["Ga", 0.6672, 0.6669, 0.0552], ["Ga", 0.834, 0.0003, 0.0552], ["Ga", 0.6667, 0.1665, 0.0553], ["Ga", 0.8343, 0.5007, 0.0547], ["Ga", 0.0004, 0.8335, 0.0541], ["Ga", 0.9997, 0.3343, 0.0542], ["N", 0.0, 0.5, 0.0684], ["N", 0.1667, 0.8333, 0.0684], ["N", 0.0, 0.0, 0.0684], ["N", 0.1667, 0.3333, 0.0684], ["N", 0.3333, 0.6667, 0.0684], ["N", 0.3333, 0.1667, 0.0684], ["N", 0.5, 0.5, 0.0684], ["N", 0.6667, 0.8333, 0.0684], ["N", 0.5, 0.0, 0.0684], ["N", 0.6667, 0.3333, 0.0684], ["N", 0.8333, 0.6667, 0.0684], ["N", 0.8333, 0.1667, 0.0684], ["Ga", 0.0, 0.5, 0.1098], ["Ga", 0.1667, 0.8333, 0.1098], ["Ga", 0.0, 0.0, 0.1098], ["Ga", 0.1667, 0.3333, 0.1098], ["Ga", 0.3333, 0.6667, 0.1098], ["Ga", 0.3333, 0.1667, 0.1098], ["Ga", 0.5, 0.5, 0.1098], ["Ga", 0.6667, 0.8333, 0.1098], ["Ga", 0.5, 0.0, 0.1098], ["Ga", 0.6667, 0.3333, 0.1098], ["Ga", 0.8333, 0.6667, 0.1098], ["Ga", 0.8333, 0.1667, 0.1098], ["N", 0.1667, 0.6667, 0.1233], ["N", 0.3333, 1.0, 0.1233], ["N", 0.1667, 0.1667, 0.1233], ["N", 0.3333, 0.5, 0.1233], ["N", 0.5, 0.8333, 0.1233], ["N", 0.5, 0.3333, 0.1233], ["N", 0.6667, 0.6667, 0.1233], ["N", 0.8333, 1.0, 0.1233], ["N", 0.6667, 0.1667, 0.1233], ["N", 0.8333, 0.5, 0.1233], ["N", 0.0, 0.8333, 0.1233], ["N", 1.0, 0.3333, 0.1233], ["Ga", 0.1667, 0.6667, 0.1647], ["Ga", 0.3333, 1.0, 0.1647], ["Ga", 0.1667, 0.1667, 0.1647], ["Ga", 0.3333, 0.5, 0.1647], ["Ga", 0.5, 0.8333, 0.1647], ["Ga", 0.5, 0.3333, 0.1647], ["Ga", 0.6667, 0.6667, 0.1647], ["Ga", 0.8333, 1.0, 0.1647], ["Ga", 0.6667, 0.1667, 0.1647], ["Ga", 0.8333, 0.5, 0.1647], ["Ga", 0.0, 0.8333, 0.1647], ["Ga", 1.0, 0.3333, 0.1647], ["N", 0.0, 0.5, 0.1782], ["N", 0.1667, 0.8333, 0.1782], ["N", 0.0, 0.0, 0.1782], ["N", 0.1667, 0.3333, 0.1782], ["N", 0.3333, 0.6667, 0.1782], ["N", 0.3333, 0.1667, 0.1782], ["N", 0.5, 0.5, 0.1782], ["N", 0.6667, 0.8333, 0.1782], ["N", 0.5, 0.0, 0.1782], ["N", 0.6667, 0.3333, 0.1782], ["N", 0.8333, 0.6667, 0.1782], ["N", 0.8333, 0.1667, 0.1782], ["Ga", 0.0, 0.5, 0.2196], ["Ga", 0.1667, 0.8333, 0.2196], ["Ga", 0.0, 0.0, 0.2196], ["Ga", 0.1667, 0.3333, 0.2196], ["Ga", 0.3333, 0.6667, 0.2196], ["Ga", 0.3333, 0.1667, 0.2196], ["Ga", 0.5, 0.5, 0.2196], ["Ga", 0.6667, 0.8333, 0.2196], ["Ga", 0.5, 0.0, 0.2196], ["Ga", 0.6667, 0.3333, 0.2196], ["Ga", 0.8333, 0.6667, 0.2196], ["Ga", 0.8333, 0.1667, 0.2196], ["N", 0.1667, 0.6667, 0.2331], ["N", 0.3333, 1.0, 0.2331], ["N", 0.1667, 0.1667, 0.2331], ["N", 0.3333, 0.5, 0.2331], ["N", 0.5, 0.8333, 0.2331], ["N", 0.5, 0.3333, 0.2331], ["N", 0.6667, 0.6667, 0.2331], ["N", 0.8333, 1.0, 0.2331], ["N", 0.6667, 0.1667, 0.2331], ["N", 0.8333, 0.5, 0.2331], ["N", 0.0, 0.8333, 0.2331], ["N", 1.0, 0.3333, 0.2331], ["H", 0.3333, 1.0, 0.2547], ["H", 0.1667, 0.1667, 0.2547], ["H", 0.3333, 0.5, 0.2547], ["H", 0.5, 0.8333, 0.2547], ["H", 0.6667, 0.6667, 0.2547], ["H", 0.6667, 0.1667, 0.2547], ["H", 0.8333, 0.5, 0.2547], ["H", 0.0, 0.8333, 0.2547], ["H", 1.0, 0.3333, 0.2547], ["O", 0.6853, 0.0141, 0.9166], ["O", 0.8637, 0.8777, 0.7515], ["O", 0.6068, 0.4862, 0.9137], ["O", 0.4249, 0.306, 0.7922], ["O", 0.4144, 0.1132, 0.7454], ["O", 0.1252, 0.6797, 0.68], ["O", 0.3231, 0.6781, 0.9615], ["Nb", 0.0254, 0.8668, 0.763], ["Nb", 0.6811, 0.7864, 0.8234], ["O", 0.3815, 0.6891, 0.6328], ["Tb", 0.5149, 0.9134, 0.882], ["O", 0.8647, 0.988, 0.688], ["Nb", 0.135, 0.6873, 0.7192], ["O", 0.7942, 0.1234, 0.9624], ["O", 0.5671, 0.7155, 0.7385], ["O", 0.1438, 0.4876, 0.9192], ["O", 0.4221, 0.6866, 0.9046], ["O", 0.1075, 0.3443, 0.7203], ["O", 0.6146, 0.9969, 0.7363], ["O", 0.6703, 0.8046, 0.6306], ["O", 0.5786, 0.1616, 0.689], ["Nb", 0.5812, 0.1452, 0.7282], ["O", 0.6268, 0.1249, 0.86], ["Tb", 0.8691, 0.4649, 0.7724], ["O", 0.3212, 0.8606, 0.9151], ["O", 0.5705, 0.3443, 0.8495], ["O", 0.3332, 0.8193, 0.8546], ["O", 0.0795, 0.6455, 0.8938], ["Nb", 0.8373, 0.8505, 0.6607], ["O", 0.2841, 0.6698, 0.7292], ["Nb", 0.9788, 0.4313, 0.889], ["O", 0.1392, 0.8504, 0.7349], ["O", 0.8449, 0.6837, 0.6318], ["O", 0.7683, 0.8076, 0.9143], ["O", 0.1082, 0.8799, 0.8537], ["O", 0.1478, 0.123, 0.7497], ["O", 0.7893, 0.3444, 0.8121], ["Nb", 0.692, 0.1897, 0.9378], ["O", 0.1329, 0.9639, 0.7931], ["Nb", 0.6946, 0.8846, 0.7503], ["Nb", 0.3149, 0.5089, 0.8926], ["O", 0.1736, 0.357, 0.6293], ["O", 0.82, 0.1681, 0.6315], ["O", 0.8973, 0.1261, 0.7403], ["O", 0.2874, 0.3408, 0.9129], ["O", 0.203, 0.8518, 0.9599], ["O", 0.8027, 0.6382, 0.9611], ["O", 0.7096, 0.3032, 0.745], ["O", 0.6089, 0.8299, 0.853], ["O", 0.8548, 0.3095, 0.9173], ["O", 0.8452, 0.2353, 0.6849], ["Nb", 0.157, 0.1758, 0.9366], ["O", 0.5101, 0.5459, 0.9624], ["O", 0.8298, 0.4563, 0.8759], ["O", 0.4925, 0.4961, 0.63], ["Nb", 0.8163, 0.9711, 0.9339], ["O", 0.0529, 0.1949, 0.8012], ["Nb", 0.3433, 0.2402, 0.7555], ["Tb", 0.0958, 0.0435, 0.831], ["O", 0.0241, 0.3948, 0.7767], ["O", 0.1538, 0.8381, 0.6302], ["O", 0.6991, 0.8332, 0.9626], ["O", 0.3208, 0.2033, 0.6337], ["O", 0.6798, 0.3243, 0.6326], ["O", 0.173, 0.4872, 0.8672], ["O", 0.6562, 0.8715, 0.7889], ["Nb", 0.0151, 0.6953, 0.6499], ["O", 0.3013, 0.4586, 0.8179], ["O", 0.6454, 0.7208, 0.6789], ["O", 0.2585, 0.092, 0.9122], ["O", 0.0385, 0.5731, 0.961], ["O", 0.9923, 0.1112, 0.9145], ["Nb", 0.6645, 0.6309, 0.9383], ["O", 0.5993, 0.5912, 0.8202], ["O", 0.2906, 0.1352, 0.9627], ["O", 0.1259, 0.2009, 0.6786], ["Nb", 0.4218, 0.4012, 0.8268], ["O", 0.9574, 0.9718, 0.6327], ["Tb", 0.4424, 0.2944, 0.8896], ["O", 0.4322, 0.3612, 0.7271], ["Nb", 0.6825, 0.1823, 0.652], ["O", 0.2673, 0.3815, 0.7627], ["O", 0.0688, 0.6024, 0.8283], ["Nb", 0.1453, 0.7378, 0.8566], ["O", 0.9914, 0.0147, 0.9605], ["Nb", 0.9611, 0.1848, 0.7012], ["Tb", 0.0795, 0.4062, 0.8231], ["O", 0.9424, 0.7815, 0.6784], ["O", 0.931, 0.6889, 0.7761], ["Nb", 0.0685, 0.2587, 0.7633], ["O", 0.3674, 0.4888, 0.6773], ["O", 0.5004, 0.041, 0.962], ["O", 0.9899, 0.5366, 0.6309], ["O", 0.5237, 0.1534, 0.9151], ["Nb", 0.5058, 0.6456, 0.6508], ["Nb", 0.2675, 0.3125, 0.6545], ["Nb", 0.343, 0.0137, 0.9366], ["O", 0.8681, 0.8826, 0.8281], ["Nb", 0.1904, 0.6654, 0.9369], ["O", 0.9779, 0.5415, 0.7317], ["Nb", 0.7196, 0.3071, 0.8485], ["Tb", 0.356, 0.518, 0.7251], ["O", 0.4339, 0.4831, 0.8684], ["O", 0.6981, 0.3191, 0.9629], ["O", 0.5358, 0.0325, 0.6335], ["O", 0.923, 0.3041, 0.8585], ["O", 0.2932, 0.2313, 0.8474], ["O", 0.1625, 0.3013, 0.9627]]}, "structure_after_r2scan": {"lattice_angstrom": [[9.567, 5.524, 0.0], [-9.567, 5.524, 0.0], [0.0, 0.0, 47.308]], "sites_fractional": [["Ga", 0.999, 0.5021, 0.593], ["Ga", 0.1681, 0.8357, 0.5914], ["Ga", 0.9954, 0.9964, 0.5942], ["Ga", 0.1654, 0.3351, 0.5906], ["Ga", 0.3377, 0.6689, 0.5941], ["Ga", 0.3319, 0.1692, 0.5948], ["Ga", 0.5006, 0.4987, 0.5903], ["Ga", 0.6684, 0.8334, 0.5925], ["Ga", 0.5044, 0.0031, 0.5944], ["Ga", 0.6688, 0.3341, 0.5934], ["Ga", 0.8329, 0.6674, 0.5928], ["Ga", 0.833, 0.1667, 0.5929], ["N", 0.1708, 0.6678, 0.58], ["N", 0.337, 0.0047, 0.581], ["N", 0.1634, 0.1643, 0.5802], ["N", 0.3342, 0.502, 0.5787], ["N", 0.5021, 0.8365, 0.58], ["N", 0.5002, 0.3308, 0.5798], ["N", 0.6672, 0.6662, 0.5786], ["N", 0.8329, 0.0007, 0.5794], ["N", 0.6673, 0.1682, 0.579], ["N", 0.8319, 0.5005, 0.5793], ["N", 0.0003, 0.8343, 0.5789], ["N", 0.9985, 0.3356, 0.5795], ["Ga", 0.1676, 0.6665, 0.5385], ["Ga", 0.3347, 0.0014, 0.5389], ["Ga", 0.166, 0.1653, 0.5386], ["Ga", 0.3336, 0.5011, 0.5378], ["Ga", 0.5003, 0.8341, 0.5386], ["Ga", 0.5002, 0.3323, 0.5384], ["Ga", 0.6675, 0.667, 0.5378], ["Ga", 0.8335, 0.0002, 0.5383], ["Ga", 0.6666, 0.1668, 0.5383], ["Ga", 0.8327, 0.5, 0.5383], ["Ga", 0.9996, 0.8336, 0.5381], ["Ga", 0.999, 0.3336, 0.5382], ["N", 0.0, 0.5, 0.5247], ["N", 0.1667, 0.8333, 0.5247], ["N", 0.0, 0.0, 0.5247], ["N", 0.1667, 0.3333, 0.5247], ["N", 0.3333, 0.6667, 0.5247], ["N", 0.3333, 0.1667, 0.5247], ["N", 0.5, 0.5, 0.5247], ["N", 0.6667, 0.8333, 0.5247], ["N", 0.5, 0.0, 0.5247], ["N", 0.6667, 0.3333, 0.5247], ["N", 0.8333, 0.6667, 0.5247], ["N", 0.8333, 0.1667, 0.5247], ["Ga", 0.0, 0.5, 0.4833], ["Ga", 0.1667, 0.8333, 0.4833], ["Ga", 0.0, 0.0, 0.4833], ["Ga", 0.1667, 0.3333, 0.4833], ["Ga", 0.3333, 0.6667, 0.4833], ["Ga", 0.3333, 0.1667, 0.4833], ["Ga", 0.5, 0.5, 0.4833], ["Ga", 0.6667, 0.8333, 0.4833], ["Ga", 0.5, 0.0, 0.4833], ["Ga", 0.6667, 0.3333, 0.4833], ["Ga", 0.8333, 0.6667, 0.4833], ["Ga", 0.8333, 0.1667, 0.4833], ["N", 0.1667, 0.6667, 0.4698], ["N", 0.3333, 1.0, 0.4698], ["N", 0.1667, 0.1667, 0.4698], ["N", 0.3333, 0.5, 0.4698], ["N", 0.5, 0.8333, 0.4698], ["N", 0.5, 0.3333, 0.4698], ["N", 0.6667, 0.6667, 0.4698], ["N", 0.8333, 1.0, 0.4698], ["N", 0.6667, 0.1667, 0.4698], ["N", 0.8333, 0.5, 0.4698], ["N", 0.0, 0.8333, 0.4698], ["N", 1.0, 0.3333, 0.4698], ["Ga", 0.1667, 0.6667, 0.4284], ["Ga", 0.3333, 1.0, 0.4284], ["Ga", 0.1667, 0.1667, 0.4284], ["Ga", 0.3333, 0.5, 0.4284], ["Ga", 0.5, 0.8333, 0.4284], ["Ga", 0.5, 0.3333, 0.4284], ["Ga", 0.6667, 0.6667, 0.4284], ["Ga", 0.8333, 1.0, 0.4284], ["Ga", 0.6667, 0.1667, 0.4284], ["Ga", 0.8333, 0.5, 0.4284], ["Ga", 0.0, 0.8333, 0.4284], ["Ga", 1.0, 0.3333, 0.4284], ["N", 0.0, 0.5, 0.4149], ["N", 0.1667, 0.8333, 0.4149], ["N", 0.0, 0.0, 0.4149], ["N", 0.1667, 0.3333, 0.4149], ["N", 0.3333, 0.6667, 0.4149], ["N", 0.3333, 0.1667, 0.4149], ["N", 0.5, 0.5, 0.4149], ["N", 0.6667, 0.8333, 0.4149], ["N", 0.5, 0.0, 0.4149], ["N", 0.6667, 0.3333, 0.4149], ["N", 0.8333, 0.6667, 0.4149], ["N", 0.8333, 0.1667, 0.4149], ["Ga", 0.0, 0.5, 0.3735], ["Ga", 0.1667, 0.8333, 0.3735], ["Ga", 0.0, 0.0, 0.3735], ["Ga", 0.1667, 0.3333, 0.3735], ["Ga", 0.3333, 0.6667, 0.3735], ["Ga", 0.3333, 0.1667, 0.3735], ["Ga", 0.5, 0.5, 0.3735], ["Ga", 0.6667, 0.8333, 0.3735], ["Ga", 0.5, 0.0, 0.3735], ["Ga", 0.6667, 0.3333, 0.3735], ["Ga", 0.8333, 0.6667, 0.3735], ["Ga", 0.8333, 0.1667, 0.3735], ["N", 0.1667, 0.6667, 0.36], ["N", 0.3333, 1.0, 0.36], ["N", 0.1667, 0.1667, 0.36], ["N", 0.3333, 0.5, 0.36], ["N", 0.5, 0.8333, 0.36], ["N", 0.5, 0.3333, 0.36], ["N", 0.6667, 0.6667, 0.36], ["N", 0.8333, 1.0, 0.36], ["N", 0.6667, 0.1667, 0.36], ["N", 0.8333, 0.5, 0.36], ["N", 0.0, 0.8333, 0.36], ["N", 1.0, 0.3333, 0.36], ["H", 0.3333, 1.0, 0.3384], ["H", 0.1667, 0.1667, 0.3384], ["H", 0.3333, 0.5, 0.3384], ["H", 0.5, 0.8333, 0.3384], ["H", 0.6667, 0.6667, 0.3384], ["H", 0.6667, 0.1667, 0.3384], ["H", 0.8333, 0.5, 0.3384], ["H", 0.0, 0.8333, 0.3384], ["H", 1.0, 0.3333, 0.3384], ["Ga", 0.0019, 0.5058, 0.9989], ["Ga", 0.1685, 0.8333, 0.9992], ["Ga", 0.9984, 0.9987, 0.9998], ["Ga", 0.1655, 0.3301, 0.0006], ["Ga", 0.3336, 0.6663, 0.0005], ["Ga", 0.3286, 0.163, 0.0009], ["Ga", 0.4993, 0.5031, 0.9999], ["Ga", 0.6696, 0.8322, 0.0007], ["Ga", 0.5, 0.0015, 0.0008], ["Ga", 0.6684, 0.332, 0.0009], ["Ga", 0.8299, 0.6628, 0.9994], ["Ga", 0.8302, 0.1617, 0.0008], ["N", 0.1684, 0.6684, 0.014], ["N", 0.3326, 0.9987, 0.0142], ["N", 0.1639, 0.1638, 0.0147], ["N", 0.3309, 0.4986, 0.0135], ["N", 0.5016, 0.8337, 0.0128], ["N", 0.4991, 0.333, 0.0121], ["N", 0.667, 0.6652, 0.0145], ["N", 0.8345, 0.999, 0.0146], ["N", 0.6663, 0.1653, 0.0148], ["N", 0.8344, 0.4997, 0.0134], ["N", 0.9993, 0.8305, 0.012], ["N", 0.9983, 0.3347, 0.0118], ["Ga", 0.1668, 0.6671, 0.0548], ["Ga", 0.333, 0.9995, 0.055], ["Ga", 0.166, 0.166, 0.0553], ["Ga", 0.3331, 0.4999, 0.0548], ["Ga", 0.5005, 0.8336, 0.0546], ["Ga", 0.4999, 0.3335, 0.0543], ["Ga", 0.6671, 0.6665, 0.0551], ["Ga", 0.8338, 0.9998, 0.0552], ["Ga", 0.6666, 0.1663, 0.0553], ["Ga", 0.8339, 0.5004, 0.0546], ["Ga", 0.9999, 0.8329, 0.0541], ["Ga", 0.9997, 0.3339, 0.0542], ["N", 0.0, 0.5, 0.0684], ["N", 0.1667, 0.8333, 0.0684], ["N", 0.0, 0.0, 0.0684], ["N", 0.1667, 0.3333, 0.0684], ["N", 0.3333, 0.6667, 0.0684], ["N", 0.3333, 0.1667, 0.0684], ["N", 0.5, 0.5, 0.0684], ["N", 0.6667, 0.8333, 0.0684], ["N", 0.5, 0.0, 0.0684], ["N", 0.6667, 0.3333, 0.0684], ["N", 0.8333, 0.6667, 0.0684], ["N", 0.8333, 0.1667, 0.0684], ["Ga", 0.0, 0.5, 0.1098], ["Ga", 0.1667, 0.8333, 0.1098], ["Ga", 0.0, 0.0, 0.1098], ["Ga", 0.1667, 0.3333, 0.1098], ["Ga", 0.3333, 0.6667, 0.1098], ["Ga", 0.3333, 0.1667, 0.1098], ["Ga", 0.5, 0.5, 0.1098], ["Ga", 0.6667, 0.8333, 0.1098], ["Ga", 0.5, 0.0, 0.1098], ["Ga", 0.6667, 0.3333, 0.1098], ["Ga", 0.8333, 0.6667, 0.1098], ["Ga", 0.8333, 0.1667, 0.1098], ["N", 0.1667, 0.6667, 0.1233], ["N", 0.3333, 1.0, 0.1233], ["N", 0.1667, 0.1667, 0.1233], ["N", 0.3333, 0.5, 0.1233], ["N", 0.5, 0.8333, 0.1233], ["N", 0.5, 0.3333, 0.1233], ["N", 0.6667, 0.6667, 0.1233], ["N", 0.8333, 1.0, 0.1233], ["N", 0.6667, 0.1667, 0.1233], ["N", 0.8333, 0.5, 0.1233], ["N", 0.0, 0.8333, 0.1233], ["N", 1.0, 0.3333, 0.1233], ["Ga", 0.1667, 0.6667, 0.1647], ["Ga", 0.3333, 1.0, 0.1647], ["Ga", 0.1667, 0.1667, 0.1647], ["Ga", 0.3333, 0.5, 0.1647], ["Ga", 0.5, 0.8333, 0.1647], ["Ga", 0.5, 0.3333, 0.1647], ["Ga", 0.6667, 0.6667, 0.1647], ["Ga", 0.8333, 1.0, 0.1647], ["Ga", 0.6667, 0.1667, 0.1647], ["Ga", 0.8333, 0.5, 0.1647], ["Ga", 0.0, 0.8333, 0.1647], ["Ga", 1.0, 0.3333, 0.1647], ["N", 0.0, 0.5, 0.1782], ["N", 0.1667, 0.8333, 0.1782], ["N", 0.0, 0.0, 0.1782], ["N", 0.1667, 0.3333, 0.1782], ["N", 0.3333, 0.6667, 0.1782], ["N", 0.3333, 0.1667, 0.1782], ["N", 0.5, 0.5, 0.1782], ["N", 0.6667, 0.8333, 0.1782], ["N", 0.5, 0.0, 0.1782], ["N", 0.6667, 0.3333, 0.1782], ["N", 0.8333, 0.6667, 0.1782], ["N", 0.8333, 0.1667, 0.1782], ["Ga", 0.0, 0.5, 0.2196], ["Ga", 0.1667, 0.8333, 0.2196], ["Ga", 0.0, 0.0, 0.2196], ["Ga", 0.1667, 0.3333, 0.2196], ["Ga", 0.3333, 0.6667, 0.2196], ["Ga", 0.3333, 0.1667, 0.2196], ["Ga", 0.5, 0.5, 0.2196], ["Ga", 0.6667, 0.8333, 0.2196], ["Ga", 0.5, 0.0, 0.2196], ["Ga", 0.6667, 0.3333, 0.2196], ["Ga", 0.8333, 0.6667, 0.2196], ["Ga", 0.8333, 0.1667, 0.2196], ["N", 0.1667, 0.6667, 0.2331], ["N", 0.3333, 1.0, 0.2331], ["N", 0.1667, 0.1667, 0.2331], ["N", 0.3333, 0.5, 0.2331], ["N", 0.5, 0.8333, 0.2331], ["N", 0.5, 0.3333, 0.2331], ["N", 0.6667, 0.6667, 0.2331], ["N", 0.8333, 1.0, 0.2331], ["N", 0.6667, 0.1667, 0.2331], ["N", 0.8333, 0.5, 0.2331], ["N", 0.0, 0.8333, 0.2331], ["N", 1.0, 0.3333, 0.2331], ["H", 0.3333, 1.0, 0.2547], ["H", 0.1667, 0.1667, 0.2547], ["H", 0.3333, 0.5, 0.2547], ["H", 0.5, 0.8333, 0.2547], ["H", 0.6667, 0.6667, 0.2547], ["H", 0.6667, 0.1667, 0.2547], ["H", 0.8333, 0.5, 0.2547], ["H", 0.0, 0.8333, 0.2547], ["H", 1.0, 0.3333, 0.2547], ["O", 0.6819, 0.0055, 0.917], ["O", 0.8577, 0.8605, 0.7517], ["O", 0.6024, 0.4781, 0.9134], ["O", 0.4173, 0.2824, 0.7918], ["O", 0.4064, 0.0905, 0.7447], ["O", 0.1222, 0.6693, 0.6804], ["O", 0.3199, 0.67, 0.9614], ["Nb", 0.0195, 0.8507, 0.7638], ["Nb", 0.6732, 0.7647, 0.8223], ["O", 0.3813, 0.6808, 0.6326], ["Tb", 0.5142, 0.896, 0.882], ["O", 0.8599, 0.9781, 0.6872], ["Nb", 0.1289, 0.6697, 0.7198], ["O", 0.7913, 0.1155, 0.9629], ["O", 0.5632, 0.6959, 0.7376], ["O", 0.1459, 0.478, 0.9198], ["O", 0.4291, 0.6726, 0.9041], ["O", 0.1046, 0.3286, 0.7206], ["O", 0.6088, 0.978, 0.7355], ["O", 0.6679, 0.7985, 0.6308], ["O", 0.5792, 0.1506, 0.6892], ["Nb", 0.5757, 0.1269, 0.7283], ["O", 0.6255, 0.1086, 0.8606], ["Tb", 0.8651, 0.4482, 0.773], ["O", 0.3192, 0.8472, 0.9155], ["O", 0.5715, 0.3288, 0.8488], ["O", 0.3281, 0.807, 0.855], ["O", 0.0759, 0.6313, 0.8945], ["Nb", 0.8367, 0.8419, 0.6599], ["O", 0.2763, 0.6506, 0.7301], ["Nb", 0.9776, 0.4168, 0.8899], ["O", 0.1312, 0.8305, 0.7358], ["O", 0.8456, 0.6791, 0.6317], ["O", 0.7671, 0.8016, 0.9142], ["O", 0.0971, 0.8584, 0.8542], ["O", 0.138, 0.1012, 0.7494], ["O", 0.8004, 0.3254, 0.8134], ["Nb", 0.6872, 0.1795, 0.9383], ["O", 0.1335, 0.9508, 0.7932], ["Nb", 0.688, 0.8654, 0.7497], ["Nb", 0.314, 0.4954, 0.8926], ["O", 0.1734, 0.3519, 0.6295], ["O", 0.8214, 0.1666, 0.6314], ["O", 0.8916, 0.1104, 0.7401], ["O", 0.2842, 0.3268, 0.9128], ["O", 0.1985, 0.8439, 0.96], ["O", 0.7989, 0.6308, 0.9608], ["O", 0.7007, 0.2817, 0.7466], ["O", 0.6075, 0.8131, 0.8523], ["O", 0.8525, 0.2994, 0.9185], ["O", 0.8439, 0.2266, 0.685], ["Nb", 0.1551, 0.1654, 0.9371], ["O", 0.5069, 0.5389, 0.962], ["O", 0.8302, 0.4419, 0.8758], ["O", 0.4938, 0.4922, 0.6298], ["Nb", 0.8145, 0.9639, 0.9342], ["O", 0.0395, 0.1725, 0.8011], ["Nb", 0.3337, 0.2158, 0.7553], ["Tb", 0.0883, 0.0243, 0.8311], ["O", 0.022, 0.3791, 0.7762], ["O", 0.1551, 0.834, 0.6303], ["O", 0.698, 0.8267, 0.9627], ["O", 0.3201, 0.1982, 0.6334], ["O", 0.677, 0.3187, 0.6328], ["O", 0.1702, 0.4744, 0.8675], ["O", 0.6455, 0.8481, 0.788], ["Nb", 0.0174, 0.6911, 0.6502], ["O", 0.2884, 0.4288, 0.818], ["O", 0.6482, 0.7092, 0.6783], ["O", 0.252, 0.0765, 0.9124], ["O", 0.0331, 0.5623, 0.961], ["O", 0.99, 0.1034, 0.9147], ["Nb", 0.6611, 0.6232, 0.9378], ["O", 0.5886, 0.5692, 0.8192], ["O", 0.2906, 0.128, 0.9626], ["O", 0.1222, 0.19, 0.678], ["Nb", 0.4149, 0.3789, 0.8263], ["O", 0.9566, 0.9665, 0.6323], ["Tb", 0.4397, 0.2792, 0.8893], ["O", 0.4205, 0.3351, 0.7265], ["Nb", 0.6818, 0.1769, 0.6521], ["O", 0.2603, 0.358, 0.7632], ["O", 0.0652, 0.5865, 0.8285], ["Nb", 0.1397, 0.7204, 0.8569], ["O", 0.9906, 0.0061, 0.9607], ["Nb", 0.9567, 0.172, 0.7011], ["Tb", 0.0666, 0.3844, 0.8236], ["O", 0.9445, 0.7766, 0.6782], ["O", 0.9263, 0.6732, 0.7769], ["Nb", 0.0609, 0.2387, 0.7634], ["O", 0.3662, 0.4802, 0.6774], ["O", 0.4971, 0.0298, 0.962], ["O", 0.9892, 0.5324, 0.6309], ["O", 0.5205, 0.1426, 0.915], ["Nb", 0.5038, 0.6368, 0.6513], ["Nb", 0.265, 0.3042, 0.6546], ["Nb", 0.3393, 0.0012, 0.9367], ["O", 0.8611, 0.8579, 0.8251], ["Nb", 0.1852, 0.6539, 0.9371], ["O", 0.9709, 0.5219, 0.7316], ["Nb", 0.7196, 0.29, 0.849], ["Tb", 0.3497, 0.498, 0.7258], ["O", 0.4269, 0.4647, 0.8677], ["O", 0.6913, 0.3095, 0.9629], ["O", 0.5362, 0.0275, 0.6333], ["O", 0.9205, 0.2836, 0.8607], ["O", 0.2921, 0.2096, 0.8478], ["O", 0.1621, 0.293, 0.9627]]}, "definitions": "The barrier for holes is the channel's valence edge less the insulator's, and that for electrons is the insulator's conduction edge less the channel's. By our own rule, the glass's valence edge passes over one filled level for every 20 anions, which in oxides usually puts it 0.2 to 0.7 eV under the highest, and with nitrogen can put it further. Its conduction edge passes over up to as many empty levels that are spread over fewer than ten atoms.", "run_times": ["r²SCAN and HSE06 on the channel's crystal in our DFT code (4 atoms): 11 s on 16 vCPUs (Intel Xeon).", "melt, quench and vibrations of the glass with PET-MAD, 6 runs (99 atoms): 1,845 to 5,361 s each on 4 vCPUs (AMD EPYC).", "r²SCAN relaxation of the glass in our DFT code, 6 runs (99 atoms): 273 to 1,030 s each on 16 vCPUs (AMD EPYC, Intel Xeon).", "levels of the glass in our DFT code, once with HSE06 and twice with dielectric-dependent PBE0, 6 runs (99 atoms): 275 to 1,331 s each on 16 vCPUs (AMD EPYC, Intel Xeon).", "melt and quench of the insulator on the channel with PET-MAD, 10 runs (276 atoms): 1,128 to 3,268 s each on 16 vCPUs (AMD EPYC, Intel Xeon).", "r²SCAN relaxation of the stack in our DFT code, 10 runs (366 atoms): 390 to 1,088 s each on 16 vCPUs (AMD EPYC, Intel Xeon)."]}